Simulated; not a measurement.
{"formula": "BaGe", "space_group": "Cmcm", "property": "optical response and colour of a metal", "method": {"name": "r²SCAN", "program": "dft", "known_error": "In our tests on 21 metals, its reflectance near 633 nm missed the measured one by 4 percentage points in the median, but by 19 to 28 in copper, TiN and AuAl₂, and in an earlier test by 38 in VN."}, "notes": ["The spectrum is that of independent particles, without local fields or spin–orbit coupling. The free electrons' damping isn't calculated, but taken as 0.1 eV. The transitions between bands are smeared by 0.1 eV, and their lifetimes, which would smooth peaks and dips, are left out.", "A reflectance is a flat surface's at normal incidence, and the colour is that of its mirror reflection in daylight. They and ε are means over polarisations. The film is free-standing and has that mean ε, and the sunlight is AM1.5G. The sphere is far smaller than the wavelength, and a value for a range is a mean over photon energy.", "The lowest plasmon is taken as the first energy at which ε₁ rises through zero with an ε₂ under 2, or under 5 if that zero is sharp. The strongest peak of energy loss can lie far higher. Over 8 eV ε₁ often grazes zero, so the plasmon can be many eV wide, and another zero could have counted. Its energy hasn't been tested against measurement."], "values": {"unscreened_plasma_energy_of_free_electrons_eV": 1.84, "least_unscreened_plasma_energy_over_polarisations_eV": 0.84, "polarisation_of_plasmon_and_onset": "along c", "lowest_plasmon_eV": 9.36, "interband_onset_eV": null, "reflectance_percent": {"450 nm": 44, "550 nm": 40, "633 nm": 40, "650 nm": 40}, "permittivity_at_633_nm": {"ε1": 10, "ε2": 12}, "interband_ε2": {"0.5 eV": 15, "0.75 eV": 19, "1 eV": 9.1, "1.25 eV": 7.0, "1.5 eV": 6.6, "2 eV": 12, "3 eV": 15, "5 eV": 6.0}, "colour_CIELAB": {"L*": 70, "a*": 1, "b*": -4, "C*": 4}, "sunlight_absorbed_by_an_opaque_piece_percent": 60, "daylight_through_a_10_nm_film_percent": 33, "width_of_hyperbolic_range_eV": 0.0, "absorption_of_a_small_sphere_in_water_um2_per_um3": {"400 to 700 nm": 11, "700 to 1350 nm": 5.0}, "mean_interband_ε2_from_800_to_2500_nm": 11}, "structure": {"cell": {"a": 5.08, "b": 12.063, "c": 4.322}, "sites": [["Ba", "4c", 0, 0.1365, 0.25], ["Ge", "4c", 0, 0.4361, 0.25]], "relaxed_in": "r²SCAN", "starting_structure": "a measured one from the Crystallography Open Database"}, "ground_state": {"method": "r²SCAN", "program": "dft", "energy_above_hull_meV_per_atom": 0, "magnetic_order": "none"}, "notes_on_the_results": {"notes": ["The free electrons' plasma energy is 1.84 eV (1.8 along a, 0.8 along b and 2.5 along c). The plasmon is given for light polarised along c, where the crystal conducts best. That polarisation's ε₁ first rises through zero at 0.43 eV, but with an ε₂ of 26 that is too damped to count as a plasmon. The lowest zero that is sharp, or has little loss, is the plasmon at 9.36 eV.", "Up to 8 eV, the mean ε₂ of the transitions between bands has local peaks of 19 at 0.7 eV and 15 at 3.0 eV. For light polarised along c, the ε₂ of the transitions between bands is already over 1 at 0.3 eV, the lowest energy that is looked at, so no onset is given. A clear window, in which it stays under 1 just above the plasmon, is looked for only where the plasmon lies under 5 eV.", "At 633 nm, depending on the polarisation, it reflects 36% along a, 39% along b and 45% along c, a contrast of 9 points.", "Between 0.5 and 5 eV, a small sphere of it in water absorbs with its most prominent peak at 1.26 eV, where its cross-section for each volume is 5.9 μm² per μm³ and ε is 3.4 + 11i for the polarisation that absorbs most. By 5 eV that cross-section has risen further, to 86. The sphere's plasmon needs ε₁ near −3.5 and a small ε₂.", "From 3.89 eV to 4.73 eV, ε₁ is negative for one polarisation and positive for another, and that is the widest of several such stretches. But to count as hyperbolic it has to be larger in size than ε₂ in both, and no such range is 0.05 eV wide. Within that stretch it comes nearest at 4.32 eV, where ε is 0.83 + 7.3i along a, −3.1 + 7.6i along b and −2.4 + 7.3i along c."]}, "run_times": {"this_property": ["r²SCAN single point with independent-particle optics (4 atoms, 448 k-points, 46 empty bands): 6.3 min on 4 vCPUs (AMD EPYC)."]}}